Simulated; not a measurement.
{"subject": "A step of wet etching: the Si–N bond of Si(NH₂)(OH)₂–N(SiH₃)₂, attacked in water by H₂F₃⁻, with 3 further water molecules", "context": "The cluster is a free molecule that stands for one site of silicon nitride, with no lattice to hold it. The etchant is met in concentrated HF. Clusters and etchants are crossed systematically, so this needn't be a workable etch, and one step's rate isn't a film's etch rate.", "cluster_smiles": "N[Si:1](O)(O)[N:2]([SiH3])[SiH3]", "etchant_smiles": "[F-:3].F.F", "numbered_atoms": "1 is the centre, 2 leaves it, and 3 or an atom like it attacks. Protons on N, O, S and halogens are free to move, so the names are of the starting forms.", "total_charge": -1, "method": {"search": "A learned potential (OrbMol-v2), with a correction for the solvent that we fitted to DFT, searched at random for the complexes, intermediates and saddles, with protons passing directly or by way of the other molecules. It kept only paths on which the named etchant breaks the named bond, though a water may bind the centre too, and which leave the cluster's other bonds whole. So an attack by another of the molecules, on another bond or on a capping group may be faster. Most of that search ran on a quicker network that we taught to copy the potential, which then refined the lowest. All structures are closed shells, so no path by way of radicals, or of the solid's own electrons and holes, was searched.", "structures_and_vibrations": "B3LYP-D4 in PySCF, in a C-PCM continuum of water with SMD's radii (but at least 2 Å for metals), then converged the lowest candidates, followed each saddle downhill to both its ends by relaxations in short steps, and gave the vibrations, by differences of its forces. Its basis is def2-SVP on H to F, and def2-TZVP on heavier atoms without the main groups' f functions, with diffuse functions on N, chalcogens and halogens. Every structure, vibration and energy here is from DFT or beyond. ", "energies": "Final energies are single points by PySCF, in the def2-TZVPD basis with density fitting, in SMD's continuum of water at 25 °C, with SMD18's radii for Br and I and at least 2 Å for each metal. Elements past Kr have def2's scalar-relativistic core potentials, and there is no other relativity, no spin–orbit coupling and no counterpoise correction. The second continuum is C-PCM, with 1.2 times the van der Waals radii (1.32 Å for H, and at least 2.4 Å for metals) and no surface tensions. The values in a vacuum are on the same structures. There most ions with two or more negative charges don't bind their last electrons, which only the basis holds in. CCSD(T) is a composite estimate of its basis limit in a vacuum, with ωB97M-V's solvation energy added: Hartree–Fock in quadruple zeta, MP2's correlation extrapolated from triple and quadruple zeta (both by PySCF), and Psi4's DLPNO-CCSD(T) less its local MP2 in triple zeta, with its normal cut-offs, but for a tight one on pairs and looser ones on triples. The bases are jun-cc-pV(n+d)Z for H, B to F and Al to Cl, cc-pwCVnZ for the d block, and aug-cc-pwCVnZ less its highest diffuse shell for the heavier p block, with core potentials from Cu on. The d block's outer cores and the heavier p block's d shells are correlated, and other cores are frozen. On 14 small reactions of ours, the local approximation was 0.014 eV (0.6% of their mean size) from canonical CCSD(T) on average, and at most 0.04 eV (3%), and bound every complex a little too weakly.", "charges_and_bond_orders": "Charges, Wiberg's bond orders (both in intrinsic atomic orbitals) and frontier levels are ωB97M-V's in SMD. Atoms are numbered by their lines in that point's own structure, and angles are in degrees.", "free_energies": "A free energy adds to each method's energy the zero-point and thermal terms of a rigid rotor and harmonic oscillator, with Grimme's free-rotor entropy for soft modes, at 1 mol/L. Each state is the lowest arrangement that was found for it, with no symmetry number or entropy of conformers, so values are for one bond. Changes of conformer and of hydrogen bonds, the moves of protons away from an intermediate's centre or within the reactants' and products' complexes, and a metal's uptake of water are all taken to be fast.", "barriers_and_rates": "The barrier is the largest rise in free energy along the path, from the separate reactants, their complex, or any intermediate that is reached before that rise's top. B3LYP-D4, with estimated thermal terms, judges which minima off the path are so reached. But where such a minimum seemed deep enough to raise the barrier, and its way in lay within about 30 kJ/mol of that top, ωB97M-V at 25 °C settles it for all methods. Every method's barrier is along the path that is lowest by ωB97M-V, which needn't be its own lowest. Rates are Eyring's, with no tunnelling or recrossing. The continuum is that of pure water at 25 °C at every temperature, which is a rough stand-in for a hot or concentrated bath, and its own entropy is counted in the energy. Bringing molecules together costs a gas's entropy here, so a barrier from the separate reactants probably grows too fast with temperature, by roughly 15 kJ/mol in 100 K, and these rates give no reliable activation energy."}, "known_errors": "These calculations missed their check against measurements, in every method. On 31 measured rates of molecules in water, ωB97M-V's barriers are 13 kJ/mol (17%) off on average, which is over a hundredfold in rate. It orders 49 of 53 clearly different pairs of molecules' rates rightly, but its differences are about as far off as the measured ones are large. Against 19 etch rates of Si, Ge and their compounds, each taken as one site's barrier, it's 27 kJ/mol (30%) off, and orders only 16 of 21 clear pairs rightly, so it doesn't predict selectivities. Its 22 activation energies are 30 kJ/mol (51%) too low on average. No molecule tested an oxidation, fluoride's attack on Si, or any bond of Si or Ge but Si–O, and nothing tested HfO₂, ZrO₂, a low-k film or any III–V compound but AlN. For Si–N bonds, ωB97M-V's barriers are 38 kJ/mol (40%) too low on average against six etch rates of silicon nitride, and they wrongly make it faster than silica in dilute HF. In our own tests, three new searches in place of the one, with an earlier and less thorough way of following them up, moved 102 barriers by 4 kJ/mol (6%) on average, 13 of them by over 10, and by at most 26. Converging and vibrating the structures again in a triple-zeta basis on every atom moved 21 smaller cases' barriers by 1.2 kJ/mol (1.4%) on average, and by at most 4. The forces leave out the grid's response. Adding it, on a finer grid, moved 34 structures' free energies by 0.3 kJ/mol on average (0.4% of a typical barrier), and by at most 3.", "separate_reactants": {"about": "The zero of every level is the cluster alone at 1 mol/L, and the etchant together with its waters at 1 mol/L, each in the continuum.", "cluster": {"centre": "Si2", "centre's_charge": 1.84, "centre's_neighbours": [{"atoms": "Si2–N5", "group": "N(Si)(Si), which leaves", "length_ang": 1.724, "bond_order": 0.73, "charge": -1.34, "hydrogen_bonds_accepted": 0}, {"atoms": "Si2–N1", "group": "NH₂", "length_ang": 1.697, "bond_order": 0.83, "charge": -1.05, "hydrogen_bonds_accepted": 0, "angle_from_the_leaving_atom": 110}, {"atoms": "Si2–O3", "group": "OH", "length_ang": 1.65, "bond_order": 0.74, "charge": -0.91, "hydrogen_bonds_accepted": 0, "angle_from_the_leaving_atom": 115}, {"atoms": "Si2–O4", "group": "OH", "length_ang": 1.653, "bond_order": 0.73, "charge": -0.9, "hydrogen_bonds_accepted": 0, "angle_from_the_leaving_atom": 102}], "highest_filled_eV": -9.826, "lowest_empty_eV": 0.737}, "etchant_with_its_waters": {"molecules": "HF₂⁻ + HF + 3 H₂O", "highest_filled_eV": -11.493}}, "mechanism": "associative: the centre takes a new group, and the bond breaks afterwards", "lowest_path_found": [{"point": "the reactants' complex", "molecules": "Si₃H₁₁N₂O₂⁺ + HF₂⁻ + F⁻ + 3 H₂O", "free_energy_at_25_C_kJ_per_mol": {"ωB97M-V": 0.3, "PBE0-D3(BJ)": -7.8, "r²SCAN-D4": -15.4, "LC-ωPBE-D3(BJ)": 0.4, "ωB97M-V in C-PCM": 9.6}, "energy_without_thermal_terms_by_ωB97M-V_kJ_per_mol": -78.2, "centre": "Si2", "centre's_charge": 1.87, "centre's_neighbours": [{"atoms": "Si2–N5", "group": "N(Si)(Si), which leaves", "length_ang": 1.707, "bond_order": 0.78, "charge": -1.34, "hydrogen_bonds_accepted": 0}, {"atoms": "Si2–N1", "group": "NH₃", "length_ang": 1.823, "bond_order": 0.55, "charge": -0.82, "hydrogen_bonds_accepted": 0, "angle_from_the_leaving_atom": 107}, {"atoms": "Si2–O3", "group": "OH", "length_ang": 1.616, "bond_order": 0.81, "charge": -0.92, "hydrogen_bonds_accepted": 0, "angle_from_the_leaving_atom": 109}, {"atoms": "Si2–O4", "group": "OH", "length_ang": 1.607, "bond_order": 0.84, "charge": -0.93, "hydrogen_bonds_accepted": 0, "angle_from_the_leaving_atom": 109}]}, {"point": "saddle 1", "what": "Between the two ends of its descents, Si2–F8 forms.", "unstable_mode_per_cm": "138i", "that_mode_mostly_changes": ["Si2–F8"], "free_energy_at_25_C_kJ_per_mol": {"ωB97M-V": 16.0, "PBE0-D3(BJ)": 23.8, "r²SCAN-D4": 12.4, "LC-ωPBE-D3(BJ)": 22.2, "ωB97M-V in C-PCM": 27.2}, "energy_without_thermal_terms_by_ωB97M-V_kJ_per_mol": -62.9, "centre": "Si2", "centre's_charge": 1.84, "centre's_neighbours": [{"atoms": "Si2–N5", "group": "N(Si)(Si), which leaves", "length_ang": 1.719, "bond_order": 0.77, "charge": -1.32, "hydrogen_bonds_accepted": 0}, {"atoms": "Si2–N1", "group": "NH₃", "length_ang": 1.84, "bond_order": 0.55, "charge": -0.8, "hydrogen_bonds_accepted": 0, "angle_from_the_leaving_atom": 118}, {"atoms": "Si2–O3", "group": "OH", "length_ang": 1.658, "bond_order": 0.71, "charge": -0.94, "hydrogen_bonds_accepted": 0, "angle_from_the_leaving_atom": 99}, {"atoms": "Si2–O4", "group": "OH", "length_ang": 1.635, "bond_order": 0.8, "charge": -0.9, "hydrogen_bonds_accepted": 0, "angle_from_the_leaving_atom": 123}, {"atoms": "Si2–F8", "group": "F", "length_ang": 2.227, "bond_order": 0.19, "charge": -0.65, "hydrogen_bonds_accepted": 2, "angle_from_the_leaving_atom": 80}]}, {"point": "intermediate 1", "what": "an adduct", "molecules": "Si₃H₁₁N₂O₂F + HF₂⁻ + 3 H₂O", "free_energy_at_25_C_kJ_per_mol": {"ωB97M-V": -29.0, "PBE0-D3(BJ)": -22.7, "r²SCAN-D4": -32.3, "LC-ωPBE-D3(BJ)": -23.5, "ωB97M-V in C-PCM": -17.5}, "energy_without_thermal_terms_by_ωB97M-V_kJ_per_mol": -112.2, "centre": "Si2", "centre's_charge": 1.84, "centre's_neighbours": [{"atoms": "Si2–N5", "group": "N(Si)(Si), which leaves", "length_ang": 1.751, "bond_order": 0.7, "charge": -1.34, "hydrogen_bonds_accepted": 0}, {"atoms": "Si2–N1", "group": "NH₃", "length_ang": 1.943, "bond_order": 0.46, "charge": -0.78, "hydrogen_bonds_accepted": 0, "angle_from_the_leaving_atom": 94}, {"atoms": "Si2–O3", "group": "OH", "length_ang": 1.679, "bond_order": 0.7, "charge": -0.89, "hydrogen_bonds_accepted": 1, "angle_from_the_leaving_atom": 120}, {"atoms": "Si2–O4", "group": "OH", "length_ang": 1.682, "bond_order": 0.69, "charge": -0.88, "hydrogen_bonds_accepted": 1, "angle_from_the_leaving_atom": 119}, {"atoms": "Si2–F8", "group": "F", "length_ang": 1.733, "bond_order": 0.48, "charge": -0.63, "hydrogen_bonds_accepted": 0, "angle_from_the_leaving_atom": 92}]}, {"point": "saddle 2", "what": "Between the two ends of its descents, Si2–F9 forms and H31 moves from F9 to F10.", "unstable_mode_per_cm": "133i", "that_mode_mostly_changes": ["Si2–F9"], "free_energy_at_25_C_kJ_per_mol": {"ωB97M-V": -2.3, "PBE0-D3(BJ)": 15.2, "r²SCAN-D4": -3.6, "LC-ωPBE-D3(BJ)": 8.1, "ωB97M-V in C-PCM": 14.5}, "energy_without_thermal_terms_by_ωB97M-V_kJ_per_mol": -83.4, "centre": "Si2", "centre's_charge": 1.83, "centre's_neighbours": [{"atoms": "Si2–N5", "group": "N(Si)(Si), which leaves", "length_ang": 1.781, "bond_order": 0.64, "charge": -1.34, "hydrogen_bonds_accepted": 0}, {"atoms": "Si2–N1", "group": "NH₃", "length_ang": 1.933, "bond_order": 0.47, "charge": -0.75, "hydrogen_bonds_accepted": 0, "angle_from_the_leaving_atom": 96}, {"atoms": "Si2–O3", "group": "OH", "length_ang": 1.712, "bond_order": 0.62, "charge": -0.87, "hydrogen_bonds_accepted": 1, "angle_from_the_leaving_atom": 99}, {"atoms": "Si2–O4", "group": "OH", "length_ang": 1.728, "bond_order": 0.61, "charge": -0.85, "hydrogen_bonds_accepted": 2, "angle_from_the_leaving_atom": 103}, {"atoms": "Si2–F8", "group": "F", "length_ang": 1.693, "bond_order": 0.52, "charge": -0.62, "hydrogen_bonds_accepted": 0, "angle_from_the_leaving_atom": 96}, {"atoms": "Si2–F9", "group": "F", "length_ang": 2.286, "bond_order": 0.18, "charge": -0.59, "hydrogen_bonds_accepted": 1, "angle_from_the_leaving_atom": 171}], "other_changing_bonds": [{"atoms": "F9–H31", "length_ang": 1.177, "bond_order": 0.38}, {"atoms": "F10–H31", "length_ang": 1.11, "bond_order": 0.44}], "other_imaginary_modes_counted_as_real_per_cm": ["40i"]}, {"point": "intermediate 2", "what": "an adduct", "molecules": "Si₃H₁₁N₂O₂F₂⁻ + HF + 3 H₂O", "free_energy_at_25_C_kJ_per_mol": {"ωB97M-V": -26.9, "PBE0-D3(BJ)": -11.0, "r²SCAN-D4": -28.8, "LC-ωPBE-D3(BJ)": -16.1, "ωB97M-V in C-PCM": -14.1}, "energy_without_thermal_terms_by_ωB97M-V_kJ_per_mol": -116.0, "centre": "Si2", "centre's_charge": 1.84, "centre's_neighbours": [{"atoms": "Si2–N5", "group": "N(Si)(Si), which leaves", "length_ang": 1.836, "bond_order": 0.58, "charge": -1.33, "hydrogen_bonds_accepted": 0}, {"atoms": "Si2–N1", "group": "NH₃", "length_ang": 1.964, "bond_order": 0.43, "charge": -0.75, "hydrogen_bonds_accepted": 0, "angle_from_the_leaving_atom": 89}, {"atoms": "Si2–O3", "group": "OH", "length_ang": 1.753, "bond_order": 0.56, "charge": -0.87, "hydrogen_bonds_accepted": 1, "angle_from_the_leaving_atom": 93}, {"atoms": "Si2–O4", "group": "OH", "length_ang": 1.808, "bond_order": 0.49, "charge": -0.79, "hydrogen_bonds_accepted": 1, "angle_from_the_leaving_atom": 91}, {"atoms": "Si2–F8", "group": "F", "length_ang": 1.703, "bond_order": 0.51, "charge": -0.64, "hydrogen_bonds_accepted": 0, "angle_from_the_leaving_atom": 95}, {"atoms": "Si2–F9", "group": "F", "length_ang": 1.76, "bond_order": 0.46, "charge": -0.62, "hydrogen_bonds_accepted": 1, "angle_from_the_leaving_atom": 176}]}, {"point": "saddle 3", "what": "Between the two ends of its descents, H16 moves from F10 to O11 and H25 moves from O11 to N5.", "unstable_mode_per_cm": "1022i", "that_mode_mostly_changes": ["N5–H25", "O11–H25"], "free_energy_at_25_C_kJ_per_mol": {"ωB97M-V": 0.7, "PBE0-D3(BJ)": 9.3, "r²SCAN-D4": -14.3, "LC-ωPBE-D3(BJ)": 6.7, "ωB97M-V in C-PCM": 10.2}, "energy_without_thermal_terms_by_ωB97M-V_kJ_per_mol": -87.3, "centre": "Si2", "centre's_charge": 1.85, "centre's_neighbours": [{"atoms": "Si2–N5", "group": "N(Si)(Si), which leaves", "length_ang": 1.929, "bond_order": 0.5, "charge": -1.22, "hydrogen_bonds_accepted": 1}, {"atoms": "Si2–N1", "group": "NH₃", "length_ang": 1.987, "bond_order": 0.42, "charge": -0.75, "hydrogen_bonds_accepted": 0, "angle_from_the_leaving_atom": 175}, {"atoms": "Si2–O3", "group": "OH", "length_ang": 1.748, "bond_order": 0.56, "charge": -0.89, "hydrogen_bonds_accepted": 1, "angle_from_the_leaving_atom": 92}, {"atoms": "Si2–O4", "group": "OH", "length_ang": 1.739, "bond_order": 0.57, "charge": -0.9, "hydrogen_bonds_accepted": 1, "angle_from_the_leaving_atom": 96}, {"atoms": "Si2–F8", "group": "F", "length_ang": 1.713, "bond_order": 0.48, "charge": -0.63, "hydrogen_bonds_accepted": 0, "angle_from_the_leaving_atom": 90}, {"atoms": "Si2–F9", "group": "F", "length_ang": 1.722, "bond_order": 0.49, "charge": -0.65, "hydrogen_bonds_accepted": 0, "angle_from_the_leaving_atom": 91}], "other_changing_bonds": [{"atoms": "N5–H25", "length_ang": 1.357, "bond_order": 0.37}, {"atoms": "F10–H16", "length_ang": 1.326, "bond_order": 0.26}, {"atoms": "O11–H16", "length_ang": 1.075, "bond_order": 0.58}, {"atoms": "O11–H25", "length_ang": 1.185, "bond_order": 0.46}]}, {"point": "intermediate 3", "what": "an adduct", "molecules": "Si₃H₁₂N₂O₂F₂ + F⁻ + 3 H₂O", "free_energy_at_25_C_kJ_per_mol": {"ωB97M-V": -40.6, "PBE0-D3(BJ)": -19.6, "r²SCAN-D4": -41.4, "LC-ωPBE-D3(BJ)": -29.4, "ωB97M-V in C-PCM": -19.1}, "energy_without_thermal_terms_by_ωB97M-V_kJ_per_mol": -132.2, "centre": "Si2", "centre's_charge": 1.86, "centre's_neighbours": [{"atoms": "Si2–N5", "group": "NH(Si)(Si), which leaves", "length_ang": 2.013, "bond_order": 0.41, "charge": -1.09, "hydrogen_bonds_accepted": 0}, {"atoms": "Si2–N1", "group": "NH₃", "length_ang": 1.949, "bond_order": 0.44, "charge": -0.75, "hydrogen_bonds_accepted": 0, "angle_from_the_leaving_atom": 173}, {"atoms": "Si2–O3", "group": "OH", "length_ang": 1.737, "bond_order": 0.59, "charge": -0.91, "hydrogen_bonds_accepted": 1, "angle_from_the_leaving_atom": 92}, {"atoms": "Si2–O4", "group": "OH", "length_ang": 1.702, "bond_order": 0.64, "charge": -0.97, "hydrogen_bonds_accepted": 0, "angle_from_the_leaving_atom": 93}, {"atoms": "Si2–F8", "group": "F", "length_ang": 1.731, "bond_order": 0.47, "charge": -0.64, "hydrogen_bonds_accepted": 0, "angle_from_the_leaving_atom": 87}, {"atoms": "Si2–F9", "group": "F", "length_ang": 1.714, "bond_order": 0.48, "charge": -0.63, "hydrogen_bonds_accepted": 0, "angle_from_the_leaving_atom": 88}]}, {"point": "saddle 4", "what": "Between the two ends of its descents, Si2–N5 breaks.", "unstable_mode_per_cm": "100i", "that_mode_mostly_changes": ["Si2–N5"], "free_energy_at_25_C_kJ_per_mol": {"ωB97M-V": -44.6, "PBE0-D3(BJ)": -22.7, "r²SCAN-D4": -43.4, "LC-ωPBE-D3(BJ)": -31.0, "ωB97M-V in C-PCM": -16.2}, "energy_without_thermal_terms_by_ωB97M-V_kJ_per_mol": -129.3, "note": "By ωB97M-V, with the thermal terms, it lies under a neighbouring minimum, and so is no barrier from that side.", "centre": "Si2", "centre's_charge": 1.9, "centre's_neighbours": [{"atoms": "Si2–N5", "group": "NH(Si)(Si), which leaves", "length_ang": 2.489, "bond_order": 0.18, "charge": -1.14, "hydrogen_bonds_accepted": 0}, {"atoms": "Si2–N1", "group": "NH₃", "length_ang": 1.921, "bond_order": 0.49, "charge": -0.76, "hydrogen_bonds_accepted": 0, "angle_from_the_leaving_atom": 82}, {"atoms": "Si2–O3", "group": "OH", "length_ang": 1.699, "bond_order": 0.67, "charge": -0.92, "hydrogen_bonds_accepted": 0, "angle_from_the_leaving_atom": 85}, {"atoms": "Si2–O4", "group": "OH", "length_ang": 1.691, "bond_order": 0.67, "charge": -0.94, "hydrogen_bonds_accepted": 0, "angle_from_the_leaving_atom": 172}, {"atoms": "Si2–F8", "group": "F", "length_ang": 1.679, "bond_order": 0.51, "charge": -0.62, "hydrogen_bonds_accepted": 0, "angle_from_the_leaving_atom": 80}, {"atoms": "Si2–F9", "group": "F", "length_ang": 1.7, "bond_order": 0.5, "charge": -0.61, "hydrogen_bonds_accepted": 1, "angle_from_the_leaving_atom": 81}]}, {"point": "the products' complex", "molecules": "SiH₅NO₂F₂ + Si₂H₇N + F⁻ + 3 H₂O", "free_energy_at_25_C_kJ_per_mol": {"ωB97M-V": -75.3, "PBE0-D3(BJ)": -63.1, "r²SCAN-D4": -80.9, "LC-ωPBE-D3(BJ)": -61.7, "ωB97M-V in C-PCM": -62.0}, "energy_without_thermal_terms_by_ωB97M-V_kJ_per_mol": -156.6, "centre": "Si2", "centre's_charge": 1.95, "centre's_neighbours": [{"atoms": "Si2–N5", "group": "NH(Si)(Si), which leaves", "length_ang": 5.237, "bond_order": 0, "charge": -1.21, "hydrogen_bonds_accepted": 0}, {"atoms": "Si2–N1", "group": "NH₃", "length_ang": 1.941, "bond_order": 0.45, "charge": -0.78, "hydrogen_bonds_accepted": 0}, {"atoms": "Si2–O3", "group": "OH", "length_ang": 1.647, "bond_order": 0.75, "charge": -0.94, "hydrogen_bonds_accepted": 0}, {"atoms": "Si2–O4", "group": "OH", "length_ang": 1.674, "bond_order": 0.69, "charge": -0.9, "hydrogen_bonds_accepted": 1}, {"atoms": "Si2–F8", "group": "F", "length_ang": 1.647, "bond_order": 0.57, "charge": -0.61, "hydrogen_bonds_accepted": 0}, {"atoms": "Si2–F9", "group": "F", "length_ang": 1.693, "bond_order": 0.52, "charge": -0.64, "hydrogen_bonds_accepted": 0}]}], "another_path": {"mechanism": "associative: the centre takes a new group, and the bond breaks afterwards", "points": ["the reactants' complex", "saddle 1", "intermediate 1", "saddle 2", "intermediate 2", {"point": "saddle 5", "what": "Between the two ends of its descents, H16 moves from F10 to O11 and H27 moves from O11 to O4.", "unstable_mode_per_cm": "539i", "that_mode_mostly_changes": ["O4–H27", "O11–H27", "F10–H16", "O11–H16"], "free_energy_at_25_C_kJ_per_mol": {"ωB97M-V": -19.0, "PBE0-D3(BJ)": -9.6, "r²SCAN-D4": -30.5, "LC-ωPBE-D3(BJ)": -13.2, "ωB97M-V in C-PCM": -11.1}, "energy_without_thermal_terms_by_ωB97M-V_kJ_per_mol": -101.2, "centre": "Si2", "centre's_charge": 1.84, "centre's_neighbours": [{"atoms": "Si2–N5", "group": "N(Si)(Si), which leaves", "length_ang": 1.831, "bond_order": 0.58, "charge": -1.33, "hydrogen_bonds_accepted": 0}, {"atoms": "Si2–N1", "group": "NH₃", "length_ang": 2.005, "bond_order": 0.41, "charge": -0.75, "hydrogen_bonds_accepted": 0, "angle_from_the_leaving_atom": 90}, {"atoms": "Si2–O3", "group": "OH", "length_ang": 1.759, "bond_order": 0.55, "charge": -0.88, "hydrogen_bonds_accepted": 1, "angle_from_the_leaving_atom": 91}, {"atoms": "Si2–O4", "group": "OH", "length_ang": 1.775, "bond_order": 0.54, "charge": -0.81, "hydrogen_bonds_accepted": 1, "angle_from_the_leaving_atom": 94}, {"atoms": "Si2–F8", "group": "F", "length_ang": 1.727, "bond_order": 0.49, "charge": -0.66, "hydrogen_bonds_accepted": 0, "angle_from_the_leaving_atom": 176}, {"atoms": "Si2–F9", "group": "F", "length_ang": 1.728, "bond_order": 0.47, "charge": -0.64, "hydrogen_bonds_accepted": 0, "angle_from_the_leaving_atom": 90}], "other_changing_bonds": [{"atoms": "O4–H27", "length_ang": 1.295, "bond_order": 0.34}, {"atoms": "F10–H16", "length_ang": 1.221, "bond_order": 0.34}, {"atoms": "O11–H16", "length_ang": 1.136, "bond_order": 0.5}, {"atoms": "O11–H27", "length_ang": 1.134, "bond_order": 0.5}]}, {"point": "intermediate 4", "what": "an adduct", "molecules": "Si₃H₁₂N₂O₂F₂ + F⁻ + 3 H₂O", "free_energy_at_25_C_kJ_per_mol": {"ωB97M-V": -31.7, "PBE0-D3(BJ)": -13.9, "r²SCAN-D4": -34.4, "LC-ωPBE-D3(BJ)": -19.8, "ωB97M-V in C-PCM": -18.7}, "energy_without_thermal_terms_by_ωB97M-V_kJ_per_mol": -124.1, "centre": "Si2", "centre's_charge": 1.85, "centre's_neighbours": [{"atoms": "Si2–N5", "group": "N(Si)(Si), which leaves", "length_ang": 1.822, "bond_order": 0.59, "charge": -1.33, "hydrogen_bonds_accepted": 0}, {"atoms": "Si2–N1", "group": "NH₃", "length_ang": 1.962, "bond_order": 0.43, "charge": -0.75, "hydrogen_bonds_accepted": 0, "angle_from_the_leaving_atom": 91}, {"atoms": "Si2–O3", "group": "OH", "length_ang": 1.716, "bond_order": 0.61, "charge": -0.93, "hydrogen_bonds_accepted": 0, "angle_from_the_leaving_atom": 91}, {"atoms": "Si2–O4", "group": "OH₂", "length_ang": 1.86, "bond_order": 0.44, "charge": -0.72, "hydrogen_bonds_accepted": 0, "angle_from_the_leaving_atom": 94}, {"atoms": "Si2–F8", "group": "F", "length_ang": 1.712, "bond_order": 0.48, "charge": -0.63, "hydrogen_bonds_accepted": 0, "angle_from_the_leaving_atom": 91}, {"atoms": "Si2–F9", "group": "F", "length_ang": 1.747, "bond_order": 0.47, "charge": -0.63, "hydrogen_bonds_accepted": 1, "angle_from_the_leaving_atom": 177}]}, {"point": "saddle 6", "what": "Between the two ends of its descents, H25 moves from O11 to N5 and H27 moves from O4 to O11.", "unstable_mode_per_cm": "604i", "that_mode_mostly_changes": ["N5–H25", "O11–H25"], "free_energy_at_25_C_kJ_per_mol": {"ωB97M-V": 0.7, "PBE0-D3(BJ)": 10.8, "r²SCAN-D4": -11.8, "LC-ωPBE-D3(BJ)": 6.5, "ωB97M-V in C-PCM": 14.3}, "energy_without_thermal_terms_by_ωB97M-V_kJ_per_mol": -78.3, "centre": "Si2", "centre's_charge": 1.84, "centre's_neighbours": [{"atoms": "Si2–N5", "group": "N(Si)(Si), which leaves", "length_ang": 1.927, "bond_order": 0.51, "charge": -1.24, "hydrogen_bonds_accepted": 1}, {"atoms": "Si2–N1", "group": "NH₃", "length_ang": 1.983, "bond_order": 0.42, "charge": -0.75, "hydrogen_bonds_accepted": 0, "angle_from_the_leaving_atom": 174}, {"atoms": "Si2–O3", "group": "OH", "length_ang": 1.733, "bond_order": 0.58, "charge": -0.9, "hydrogen_bonds_accepted": 1, "angle_from_the_leaving_atom": 95}, {"atoms": "Si2–O4", "group": "OH", "length_ang": 1.754, "bond_order": 0.57, "charge": -0.91, "hydrogen_bonds_accepted": 1, "angle_from_the_leaving_atom": 94}, {"atoms": "Si2–F8", "group": "F", "length_ang": 1.727, "bond_order": 0.48, "charge": -0.63, "hydrogen_bonds_accepted": 0, "angle_from_the_leaving_atom": 90}, {"atoms": "Si2–F9", "group": "F", "length_ang": 1.725, "bond_order": 0.48, "charge": -0.64, "hydrogen_bonds_accepted": 0, "angle_from_the_leaving_atom": 90}], "other_changing_bonds": [{"atoms": "N5–H25", "length_ang": 1.426, "bond_order": 0.31}, {"atoms": "O11–H25", "length_ang": 1.128, "bond_order": 0.52}]}, "intermediate 3", "saddle 4", "the products' complex"]}, "net_reaction": {"about": "That bond's reaction with the neutral reagent, between separate molecules in the continuum with no explicit water, each at 1 mol/L but for water, which is pure. Against eight measured equilibria, ωB97M-V's net reactions are 28 kJ/mol (109%) too favourable for the four in which HF replaces a borate's OH, and 6 (47%) off on average for the rest. Against the NBS tables (Wagman et al., J. Phys. Chem. Ref. Data 11, Suppl. 2, 1982), ωB97M-V in SMD hydrates a lone HF 14 kJ/mol (43%) too weakly, and a water 4 kJ/mol (16%) too strongly, which by itself makes the side with HF too high.", "smiles": "F + N[Si](O)(O)N([SiH3])[SiH3] >> N[Si](O)(O)F + [SiH3]N[SiH3]", "free_energy_at_25_C_kJ_per_mol": {"ωB97M-V": -78.3, "PBE0-D3(BJ)": -74.3, "r²SCAN-D4": -83.7, "LC-ωPBE-D3(BJ)": -72.1, "CCSD(T)": -78.2, "ωB97M-V in C-PCM": -78.0}, "energy_without_thermal_terms_by_ωB97M-V_kJ_per_mol": -65.5}, "other_saddles_or_held_points": {"about": "These are the structures' own B3LYP-D4 energies, with no thermal terms, above the reactants' complex. None is on the paths above.", "list": [{"between": ["intermediate 4", "intermediate 1"], "is_a_saddle": true, "energy_kJ_per_mol": 37.1, "changing_bonds_ang": ["Si–F 2.67", "O–H 1.10", "F–H 1.27"]}]}, "starts_in_the_search": 9154, "series": ["Si–N(SiH₃)₂, with NH₂ or OH on the centre, in which what changes is the number of OH groups on the centre", "Si(NH₂)(OH)₂–N(SiH₃)₂ with each etchant"], "structures_ang": {"the separate cluster": ["N -1.350 0.827 1.599", "Si -0.063 -0.157 1.097", "O -0.504 -1.651 1.643", "O 1.455 0.200 1.646", "N 0.132 -0.035 -0.611", "Si -1.292 -0.124 -1.620", "Si 1.706 0.233 -1.321", "H -1.839 0.652 2.474", "H -1.383 1.812 1.344", "H 0.151 -2.362 1.593", "H 1.636 0.141 2.595", "H -2.321 -0.958 -0.956", "H -0.936 -0.737 -2.922", "H -1.872 1.218 -1.885", "H 1.525 0.271 -2.794", "H 2.655 -0.857 -0.986", "H 2.299 1.524 -0.896"], "the reactants' complex": ["N -0.235 -0.224 1.186", "Si 0.207 0.983 -0.106", "O 1.650 1.580 0.311", "O 0.094 0.200 -1.505", "N -0.955 2.232 -0.061", "Si -0.742 3.578 1.041", "Si -2.316 2.155 -1.165", "F -0.492 -3.553 -0.282", "F 3.293 -2.048 -0.395", "F 3.765 0.118 0.158", "O 1.279 -2.590 1.414", "O 0.994 -2.181 -1.895", "O -2.349 -1.874 0.324", "H 0.457 -1.009 1.305", "H -0.350 0.211 2.109", "H 2.475 1.017 0.273", "H 0.453 -0.743 -1.663", "H -0.156 3.077 2.308", "H -2.064 4.187 1.310", "H 0.156 4.617 0.480", "H -3.289 3.192 -0.751", "H -1.906 2.420 -2.565", "H -2.957 0.820 -1.102", "H -1.134 -0.715 0.950", "H 3.540 -0.959 -0.124", "H 2.064 -2.465 0.842", "H 0.617 -3.037 0.822", "H 0.411 -2.755 -1.317", "H 1.865 -2.175 -1.442", "H -1.673 -2.559 0.037", "H -2.704 -1.500 -0.496"], "saddle 1": ["N 0.883 -0.977 0.995", "Si 0.882 0.246 -0.381", "O 2.009 1.295 0.234", "O 1.644 -0.353 -1.698", "N -0.448 1.331 -0.480", "Si -1.755 1.086 -1.613", "Si -0.424 2.788 0.484", "F -0.724 -1.186 -0.956", "F 3.450 -1.393 2.073", "F 4.387 0.389 0.998", "O -2.525 -1.787 0.875", "O -1.230 -0.428 2.862", "O 0.209 -2.340 -3.073", "H 0.559 -1.894 0.674", "H 1.819 -1.106 1.432", "H 2.912 0.978 0.476", "H 1.212 -1.043 -2.247", "H -1.305 0.500 -2.895", "H -2.253 2.454 -1.940", "H -2.926 0.353 -1.077", "H -1.812 3.317 0.514", "H -0.024 2.503 1.882", "H 0.451 3.854 -0.065", "H 0.220 -0.692 1.750", "H 3.950 -0.527 1.558", "H -1.892 -1.571 0.143", "H -3.375 -1.427 0.583", "H -1.824 -0.864 2.201", "H -1.507 0.500 2.883", "H -0.354 -2.023 -2.322", "H -0.210 -1.984 -3.871"], "intermediate 1": ["N 0.545 0.990 0.005", "Si -0.214 -0.416 1.109", "O 0.026 0.616 2.412", "O -1.578 -0.285 0.134", "N 1.018 -1.585 0.685", "Si 2.716 -1.263 0.498", "Si 0.543 -3.263 0.612", "F -1.038 -1.562 2.115", "F -1.083 3.310 -0.451", "F -2.261 2.909 -2.373", "O 0.908 0.029 -2.793", "O -1.477 3.041 2.216", "O -1.814 0.223 -2.568", "H -0.100 1.793 -0.103", "H 0.756 0.667 -0.955", "H -0.249 0.238 3.260", "H -1.769 0.016 -1.606", "H 3.135 -1.187 -0.925", "H 3.499 -2.348 1.143", "H 3.058 0.025 1.149", "H 1.547 -3.956 -0.242", "H 0.543 -3.949 1.928", "H -0.787 -3.419 -0.022", "H 1.408 1.382 0.390", "H -1.709 3.111 -1.454", "H -2.304 -0.866 0.403", "H 1.132 -0.913 -2.759", "H -0.952 2.227 2.356", "H -1.406 3.193 1.248", "H -2.011 1.185 -2.589", "H -0.082 0.056 -2.822"], "saddle 2": ["N -0.052 2.252 0.534", "Si 0.386 0.520 -0.205", "O -1.121 0.000 0.420", "O 0.456 -0.807 -1.309", "N 1.438 0.000 1.134", "Si 0.700 -0.564 2.593", "Si 3.153 0.054 0.924", "F 1.590 1.337 -1.069", "F -0.842 1.505 -1.863", "F -2.943 0.821 -2.450", "O 1.129 -3.271 -0.275", "O -3.558 1.280 0.261", "O -1.927 -1.796 -2.361", "H -0.600 2.798 -0.136", "H -0.603 2.184 1.394", "H -1.397 -0.876 0.114", "H -1.054 -1.492 -2.027", "H 1.769 -0.809 3.598", "H -0.225 0.441 3.181", "H -0.053 -1.835 2.440", "H 3.583 -0.589 -0.345", "H 3.806 -0.683 2.037", "H 3.706 1.436 0.933", "H 0.791 2.790 0.752", "H 0.874 -2.384 -0.625", "H 1.097 -0.682 -2.023", "H 0.552 -3.892 -0.742", "H -3.619 1.205 -0.710", "H -2.680 0.869 0.437", "H -2.433 -0.964 -2.444", "H -1.923 1.152 -2.166"], "intermediate 2": ["N 0.663 -0.698 0.438", "Si -0.592 0.518 -0.458", "O -1.566 0.465 0.998", "O 0.572 0.547 -1.841", "N -1.448 -0.935 -1.183", "Si -2.742 -1.634 -0.286", "Si -0.965 -1.523 -2.727", "F -1.580 1.671 -1.229", "F 0.329 1.845 0.240", "F 2.919 0.219 -1.669", "O -0.230 0.695 3.348", "O 2.569 0.635 3.052", "O 3.000 1.923 0.560", "H 1.412 -0.228 0.954", "H 0.164 -1.281 1.115", "H 1.872 0.366 -1.751", "H 2.029 2.025 0.448", "H -3.885 -0.719 -0.019", "H -3.314 -2.760 -1.081", "H -2.332 -2.237 1.012", "H -1.865 -2.647 -3.116", "H 0.413 -2.088 -2.761", "H -1.069 -0.530 -3.830", "H 1.110 -1.343 -0.217", "H -0.508 1.531 3.752", "H 0.421 1.306 -2.423", "H -0.735 0.645 2.492", "H 2.787 1.087 2.208", "H 1.590 0.689 3.125", "H 3.227 1.305 -0.161", "H -2.248 1.150 1.008"], "saddle 3": ["N 1.639 -2.637 -0.504", "Si 0.265 -1.206 -0.393", "O 0.062 -1.506 1.317", "O 1.551 -0.075 -0.089", "N -1.145 0.110 -0.410", "Si -2.322 -0.110 0.886", "Si -1.766 0.481 -2.020", "F 0.507 -0.966 -2.071", "F -0.865 -2.449 -0.769", "F 0.407 2.579 2.471", "O -0.259 2.417 0.170", "O 1.977 2.192 -1.358", "O 1.491 0.221 2.884", "H 2.263 -2.494 -1.302", "H 1.230 -3.569 -0.606", "H 0.045 2.495 1.198", "H 1.048 1.102 2.767", "H -2.766 -1.509 1.076", "H -1.816 0.442 2.161", "H -3.536 0.676 0.532", "H -2.197 -0.714 -2.781", "H -0.778 1.259 -2.799", "H -2.963 1.350 -1.862", "H 2.227 -2.654 0.333", "H -0.623 1.315 -0.071", "H 1.705 0.110 0.853", "H 0.553 2.531 -0.387", "H 1.876 1.274 -0.969", "H 1.706 2.108 -2.284", "H 0.872 -0.439 2.498", "H -0.388 -2.335 1.529"], "intermediate 3": ["N 1.446 -2.814 -0.012", "Si 0.145 -1.370 -0.142", "O 0.257 -1.000 1.551", "O 1.360 -0.255 -0.562", "N -1.329 -0.024 -0.402", "Si -2.889 -0.493 0.358", "Si -1.488 0.555 -2.096", "F -1.088 -2.531 0.213", "F -0.043 -1.795 -1.793", "F 1.972 2.038 0.832", "O -0.585 2.296 1.121", "O 2.400 0.229 2.734", "O 2.040 3.057 -1.583", "H 1.009 -3.737 0.062", "H 2.047 -2.699 0.809", "H 0.409 2.253 1.034", "H 1.568 2.405 -2.122", "H -3.740 0.724 0.346", "H -3.549 -1.532 -0.454", "H -2.676 -0.906 1.757", "H -2.227 -0.452 -2.883", "H -0.175 0.878 -2.679", "H -2.301 1.795 -2.035", "H 2.061 -2.838 -0.830", "H -1.012 0.809 0.149", "H 1.536 0.491 0.045", "H -0.847 3.094 0.639", "H 1.651 -0.322 2.404", "H 2.368 0.985 2.101", "H 2.030 2.672 -0.667", "H -0.349 -1.511 2.104"], "saddle 4": ["N -0.923 -1.834 -0.106", "Si -0.661 -1.177 1.680", "O -0.314 -0.277 3.078", "O -1.193 -2.652 2.314", "N 0.057 0.859 0.442", "Si -1.352 1.814 -0.019", "Si 1.338 1.676 1.331", "F -2.139 -0.394 1.533", "F 0.973 -1.583 1.444", "F 0.598 -0.449 -2.033", "O -1.589 -0.451 -3.515", "O 2.743 -1.346 -0.740", "O 1.547 1.890 -2.847", "H 0.443 0.442 -0.422", "H -1.905 -1.778 -0.390", "H -0.365 -1.366 -0.845", "H 1.781 2.362 -2.035", "H -0.925 2.991 -0.824", "H -2.257 0.999 -0.857", "H -2.029 2.326 1.190", "H 2.251 0.730 2.000", "H 0.710 2.583 2.319", "H 2.141 2.501 0.387", "H -0.665 -2.825 -0.139", "H -2.242 0.027 -2.982", "H -1.307 -2.643 3.274", "H -0.768 -0.442 -2.962", "H 2.292 -1.496 0.110", "H 2.008 -1.022 -1.313", "H 1.201 1.017 -2.535", "H 0.549 -0.484 3.462"], "the products' complex": ["N 0.025 -0.259 1.039", "Si 0.684 0.678 2.606", "O -0.442 1.873 2.474", "O 2.164 0.724 1.825", "N 0.267 -1.227 -2.255", "Si -1.038 -2.344 -2.134", "Si 1.955 -1.526 -2.423", "F 0.279 -0.680 3.446", "F 1.324 1.362 4.015", "F -0.294 1.368 -1.343", "O -2.116 2.000 0.295", "O 2.205 1.978 -0.755", "O -2.991 -0.481 1.122", "H 0.026 -0.253 -1.990", "H -0.953 -0.564 1.157", "H 0.041 0.310 0.176", "H -2.844 0.449 0.831", "H -1.315 -2.799 -0.742", "H -2.284 -1.716 -2.644", "H -0.720 -3.551 -2.938", "H 2.695 -1.473 -1.131", "H 2.582 -0.525 -3.325", "H 2.134 -2.885 -2.993", "H 0.580 -1.099 0.852", "H -2.557 2.837 0.094", "H 2.871 1.130 2.350", "H -1.444 1.831 -0.438", "H 2.279 1.549 0.120", "H 1.270 1.792 -1.024", "H -3.326 -0.407 2.028", "H -1.059 1.910 1.705"], "saddle 5": ["N -1.429 -2.484 -0.715", "Si -0.028 -1.051 -0.681", "O -0.066 -1.087 1.077", "O 1.294 0.131 -0.756", "N -1.337 0.230 -0.716", "Si -2.105 0.653 0.766", "Si -1.840 0.858 -2.237", "F 1.117 -2.343 -0.696", "F -0.081 -1.157 -2.406", "F 1.612 2.738 2.099", "O 1.155 2.489 -0.198", "O 3.640 -0.452 0.662", "O 1.822 0.123 2.605", "H -1.032 -3.423 -0.624", "H -1.943 -2.464 -1.600", "H 1.354 2.626 0.912", "H 1.733 1.099 2.482", "H -2.785 -0.485 1.446", "H -1.239 1.331 1.765", "H -3.194 1.628 0.460", "H -2.547 -0.124 -3.108", "H -0.735 1.447 -3.040", "H -2.812 1.965 -2.011", "H -2.121 -2.376 0.032", "H 0.270 2.836 -0.391", "H 2.142 -0.179 -0.368", "H 1.167 1.385 -0.456", "H 3.884 -1.388 0.722", "H 3.074 -0.281 1.460", "H 1.096 -0.271 2.055", "H -0.063 -1.975 1.460"], "intermediate 4": ["N 0.089 2.305 1.806", "Si 0.070 0.755 0.603", "O -1.557 0.390 1.008", "O 0.131 -0.577 -0.694", "N 0.685 -0.334 1.927", "Si -0.422 -1.379 2.737", "Si 2.378 -0.379 2.246", "F 1.672 1.149 0.147", "F -0.459 1.867 -0.637", "F -1.902 -1.395 -1.847", "O -2.636 1.139 -2.217", "O -0.619 -1.514 -4.108", "O 1.536 -0.315 -2.940", "H -0.402 2.090 2.678", "H 1.037 2.594 2.062", "H -2.219 0.672 0.364", "H 0.814 -0.733 -3.478", "H 0.356 -2.263 3.652", "H -1.412 -0.682 3.601", "H -1.170 -2.296 1.836", "H 3.202 -0.952 1.145", "H 2.630 -1.237 3.437", "H 2.946 0.957 2.574", "H -0.371 3.122 1.395", "H -2.450 0.173 -2.123", "H 0.737 -0.404 -1.470", "H -1.889 1.547 -1.739", "H -0.464 -2.442 -4.339", "H -1.156 -1.536 -3.267", "H 1.593 0.599 -3.257", "H -0.749 -0.919 -1.103"], "saddle 6": ["N -2.901 -1.525 -0.803", "Si -1.450 -0.725 0.287", "O -1.343 0.586 -0.841", "O -0.274 -1.591 -0.684", "N -0.137 -0.017 1.506", "Si -0.402 1.608 2.114", "Si 0.393 -1.143 2.751", "F -1.644 -2.100 1.314", "F -2.698 0.078 1.165", "F 2.416 1.790 -1.419", "O 1.823 -0.147 -0.093", "O 4.395 1.263 -3.067", "O 0.244 1.294 -2.938", "H -3.800 -1.061 -0.645", "H -2.694 -1.446 -1.802", "H 2.069 0.709 -0.660", "H -0.353 0.995 -2.209", "H -1.217 1.606 3.357", "H 0.915 2.207 2.456", "H -1.051 2.482 1.115", "H 1.494 -0.470 3.499", "H 0.956 -2.374 2.154", "H -0.647 -1.474 3.752", "H -3.041 -2.519 -0.601", "H 1.015 0.050 0.670", "H -0.124 -2.491 -0.368", "H 1.264 -0.760 -0.646", "H 3.986 0.848 -3.840", "H 3.638 1.456 -2.454", "H 1.071 1.533 -2.460", "H -1.902 1.338 -0.608"]}, "run_times": ["search by a learned potential (OrbMol-v2) plus a model of solvation (31 atoms): 948 s on 32 vCPUs (Intel Xeon).", "convergence of saddles, with the descents to their ends, by B3LYP-D4 in C-PCM water, in PySCF, 9 runs (31 atoms): 521 to 1,635 s each on 16 vCPUs (AMD EPYC, Intel Xeon).", "relaxation of the lowest candidates by B3LYP-D4 in C-PCM water, in PySCF, 6 runs (31 atoms): 490 to 1,609 s each on 16 vCPUs (AMD EPYC, Intel Xeon).", "vibrations by B3LYP-D4 in C-PCM water, in PySCF, 12 runs (31 atoms): 767 to 1,408 s each on 32 vCPUs (AMD EPYC, Intel Xeon).", "def2-TZVPD single points in PySCF, in four functionals in SMD water, and in ωB97M-V also in C-PCM and a vacuum, 15 runs (31 atoms): 826 to 1,141 s each on 8 vCPUs (AMD EPYC, Intel Xeon).", "search by a learned potential (OrbMol-v2) plus a model of solvation, 2 runs (14 to 17 atoms): 276 to 416 s each on 16 vCPUs (AMD EPYC).", "relaxation of the lowest candidates by B3LYP-D4 in C-PCM water, in PySCF (17 atoms): 175 s on 8 vCPUs (AMD EPYC).", "vibrations by B3LYP-D4 in C-PCM water, in PySCF (17 atoms): 204 s on 16 vCPUs (AMD EPYC).", "relaxation of the lowest candidates by B3LYP-D4 in C-PCM water, in PySCF, 4 runs (2 to 14 atoms): 12 to 110 s each on 4 vCPUs (AMD EPYC).", "vibrations by B3LYP-D4 in C-PCM water, in PySCF, 4 runs (2 to 14 atoms): 7 to 177 s each on 4 vCPUs (AMD EPYC).", "search by a learned potential (OrbMol-v2) plus a model of solvation, 3 runs (2 to 10 atoms): 11 to 216 s each on 4 vCPUs (AMD EPYC).", "def2-TZVPD single points in PySCF, in four functionals in SMD water, and in ωB97M-V also in C-PCM and a vacuum, 5 runs (2 to 17 atoms): 11 to 252 s each on 4 vCPUs (AMD EPYC)."]}